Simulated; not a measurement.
{"formula": "BaAlGe", "space_group": "P-6m2", "property": "surface energy and work function", "of": {"face": "(0 0 0 1)", "termination": "half a plane of Ba, with AlGe at 2.60 Å beneath it as cut"}, "method": {"name": "r²SCAN on a slab", "program": "dft", "known_error": "In our r²SCAN tests, work functions were 0.2 eV too low on average and up to 0.7 (37 faces of 16 crystals), and five elements' mean surface energies within 21% of measurement; compounds' are untested."}, "notes": ["Those differ slightly, which adds to the error of any difference between the runs, and can by itself fail a check.", "The surface stress is rough: in our test on one face of a metal, it went from 0.8 to 1.9 N/m with the mesh and the thickness.", "The cut leaves half of one plane on each side, and a face that ends in a whole plane can have very different values.", "The cut breaks 18.3 Ba–Al (3.62 Å), 18.3 Ba–Ge (3.62 Å) and 12.2 Ba–Ba (4.35 Å) bonds per nm², for the two new faces together.", "The slab is bare and stoichiometric. A learned potential (PET-OMat) chose its cut and starting positions, from which r²SCAN relaxed it. A reconstruction may have been missed, and no other thickness was tried."], "values": {"surface_energy_J_per_m2": 0.89, "work_function_eV": 2.05, "tensile_surface_stress_averaged_over_directions_N_per_m": 0.7, "outer_atoms_move_out_from_slab_middle_A": {"Ba": -0.2}}, "structure": {"cell": {"a": 4.352, "c": 5.206}, "sites": [["Ba", "1a", 0, 0, 0], ["Al", "1d", "1/3", "2/3", 0.5], ["Ge", "1f", "2/3", "1/3", 0.5]], "relaxed_in": "r²SCAN", "starting_structure": "a calculated one from the Materials Project", "slab": {"atoms": 18, "thickness_A": 15.6, "surface_cell": {"a": 4.35, "b": 7.54, "gamma": 90.0}}}, "ground_state": {"method": "r²SCAN", "program": "dft", "energy_above_hull_meV_per_atom": 0, "magnetic_order": "none"}, "notes_on_the_results": {"notes": ["Another cut of this face gives 0.81 J/m², as the mean of its two sides."]}, "run_times": {"this_property": ["The learned potential PET-OMat, first guess at the structure, which DFT may not use (3 atoms): 11 s on 4 vCPUs (AMD EPYC).", "The learned potential PET-OMat, screening and relaxations of candidate slabs, 3 runs (at most 112 atoms): from 18 s (1 face) to 74 s (12 faces) on 16 vCPUs, summing to 1.9 min.", "r²SCAN relaxation in a fixed cell, 4 runs (cell with vacuum, 5 steps): from 8 s (9 atoms, 81 k-points) to 44 s (18 atoms, 45 k-points) on 16 vCPUs (AMD EPYC), summing to 2.0 min.", "r²SCAN single point, 3 runs: from 15 s (6 atoms, 1,352 k-points) to 38 s (15 atoms, 104 k-points, cell with vacuum) on 16 vCPUs (AMD EPYC), summing to 90 s.", "r²SCAN single point, 4 runs: from 13 s (3 atoms, 13×13×13 k-mesh) to 62 s (3 atoms, 2,288 k-points) on 4 vCPUs (AMD EPYC), summing to 2.4 min.", "r²SCAN single point (18 atoms, 104 k-points, cell with vacuum): 55 s on 16 vCPUs (AMD EPYC).", "Together these used 1.9 vCPU-hours.", "These runs were for 4 cuts of its faces together."]}}